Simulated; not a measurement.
{"formula": "La5YMg6", "space_group": "Cmmm", "property": "orbital make-up of the electronic states", "method": {"name": "r²SCAN, with Löwdin's projections of the states", "program": "our DFT code", "known_error": "In our tests on 61 crystals, our DFT code and VASP agreed within 0.05 eV on a centre and 1 point on a share nine times in ten, but another choice of orbitals often changes a share by 10 to 60% of itself, and typically moves a centre by 0.1 eV, or by 0.3 for an early metal's d and 0.7 for a metal's p."}, "notes": ["Our DFT code projects the states on free atoms' orbitals, made orthogonal by Löwdin's method, and our own script averages over energy, so counts and shares are approximate.", "A shell's centre is the mean energy of the middle 80% of its filled states, over all its element's atoms, and its marks are the means around their 10% and 90% points. Its count includes its share of the bonds, so a formally empty shell has one too.", "Energies are from the Fermi level, and states are counted down to −12 eV, or −17 for La 5d and Y 4d. A shell may have gaps between its marks, so its centre is a mean and needn't be a level. Weight in a distant band can pull a mark far out, and the centre too.", "Densities of states are of both spins, and are converged to about 5%, except beside narrow peaks and in dips. Those at the Fermi level are averaged over about 0.1 eV, so beside a steep edge they take in its tail.", "The rest of the states lies in shells that aren't named, such as most elements' outer s, or in no orbital, as between the atoms. Most metals' empty p shells aren't projected on, so their neighbours' counts and shares take in part of that weight.", "The d shells of La and Y are wide enough to take in part of the neighbours' states, so their weight in the filled states and at the Fermi level can be too high.", "The f shell of La is empty in the free atom, so its count is mixed in from other states, and its weight in the filled states and at the Fermi level depends much on the projection."], "caution": "The crystal's structure or ground state is in some doubt; see the notes after the results.", "structure": {"cell": {"a": 5.567, "b": 16.724, "c": 7.961}, "sites": [["La", "2a", 0, 0, 0], ["La", "4i", 0, 0.3288, 0], ["La", "4j", 0, 0.3343, 0.5], ["Y", "2d", 0, 0, 0.5], ["Mg", "4l", 0, 0.5, 0.2558], ["Mg", "8n", 0, 0.1629, 0.2562]], "relaxed_in": "r²SCAN", "starting_structure": "a calculated one from the Alexandria database"}, "values": {"filled_shells": {"La 5d": {"electrons_per_atom": 2.8, "centre_eV": -1.1, "lower_mark_eV": -2.7, "upper_mark_eV": -0.2}, "La 4f": {"electrons_per_atom": 0.1, "centre_eV": -0.61, "lower_mark_eV": -1.7, "upper_mark_eV": -0.1}, "Y 4d": {"electrons_per_atom": 2.3, "centre_eV": -1.01, "lower_mark_eV": -2.6, "upper_mark_eV": -0.2}}, "states_at_the_fermi_level_per_eV_per_atom": 1.0, "mean_states_per_eV_per_atom_in_ranges_from_the_fermi_level": {"−1.5 to 0 eV": 0.92, "−0.3 to 0 eV": 0.96, "0 to 0.3 eV": 1.0, "0 to 1.5 eV": 1.01}, "shares_at_the_fermi_level_percent": {"La 5d": 62, "Y 4d": 12, "La 4f": 5, "the rest": 21}, "states_at_the_fermi_level_per_eV_per_atom_of_its_element": {"La 5d": 1.48, "La 4f": 0.13, "Y 4d": 1.46}}, "ground_state": {"method": "r²SCAN", "program": "our DFT code", "energy_above_hull_meV_per_atom": 4, "magnetic_order": "ferrimagnetic", "kind_of_order_is_decided_in_this_method": false}, "notes_on_the_results": {"notes": ["Within 1.5 eV of the Fermi level the density of states, per eV and atom and averaged over about 0.1 eV, is highest (1.69) at the upper end of that range. Within 1.5 eV of the Fermi level it is lowest (0.33) at +0.65 eV.", "The remaining notes are on the crystal's structure and ground state.", "The magnetic order is undecided, since the lowest states are too close to rank with confidence. DFT often gives a metal weak moments that the real one lacks, so this one's may not be real."]}, "run_times": {"this_property": ["Our DFT code, r²SCAN single point with density of states (12 atoms, 245 k-points, 1,521-point k-mesh for the density of states, spin-polarised): 2.2 min on 16 vCPUs (AMD EPYC)."]}}